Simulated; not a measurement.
{"formula": "Y3Al4", "space_group": "Immm", "property": "relaxed structure and formation energy", "method": {"name": "r²SCAN", "program": "dft", "known_error": "On alloys and other crystals with few anions or none in our tests, it missed measured formation enthalpies by 0.05 eV per atom and volumes by 1.5% on average. Its competing phases and elements may have used one too. Put on one zero, their energies agreed within 0.13 meV per atom in nine of ten, but about one magnetic run in fifty ended in another state."}, "notes": ["A learned potential took the relaxation's first steps, and DFT finished it. No distortion of lower symmetry was looked for, except any that an order of spins or orbitals brings, so the crystal may be unstable against one.", "The hull is built from a list of measured and predicted phases of these elements, in the same method. Most of those were relaxed by a learned potential and then loosely by DFT, which in a few left the potential's cell as it was.", "In our tests the cohesive energies of 22 transition metals missed by 0.4 eV per atom on average, and a compound carries its elements' errors in proportion.", "The states at the Fermi level are averaged over about 0.1 eV.", "A label such as Y1 counts that element's sites, in the structure's order.", "The formation energy is relative to hcp Y (ferromagnetic in r²SCAN, unlike the real metal; the moments lower that metal by about 40 meV per Y atom) and fcc Al.", "Our list of phases has no other structure of this formula, so none was compared.", "r²SCAN can give a metal moments that are too large, or that the real one lacks, and can choose the wrong order."], "caution": "Some of these results are doubtful; see the notes after them.", "structure": {"cell": {"a": 3.698, "b": 4.456, "c": 19.596}, "sites": [["Y", "2a", 0, 0, 0], ["Y", "4j", 0.5, 0, 0.3061], ["Al", "4i", 0, 0, 0.4339], ["Al", "4j", 0.5, 0, 0.1388]], "relaxed_in": "r²SCAN", "before_relaxation": {"source": "a calculated one from the Alexandria database", "space_group": "Immm", "cell": {"a": 3.642, "b": 4.498, "c": 19.665}, "sites": [["Y", "2a", 0, 0, 0], ["Y", "4j", 0.5, 0, 0.3053], ["Al", "4i", 0, 0, 0.4337], ["Al", "4j", 0.5, 0, 0.1398]]}}, "values": {"formation_energy_eV_per_atom": -0.497, "energy_above_hull_meV_per_atom": 26, "cohesive_energy_eV_per_atom": 4.32, "band_gap_eV": 0.0, "states_at_fermi_level_per_eV_per_atom": 0.48, "unenhanced_sommerfeld_coefficient_mJ_per_K2_per_mol_of_atoms": 1.14, "density_g_per_cm3": 3.85, "volume_Å3_per_atom": 23.06, "magnetic_order": "ferromagnetic", "kind_of_order_is_decided_in_this_method": false, "net_moment_μB_per_formula_unit": 0.99, "dimensions_of_bonding": 3, "is_polar": false, "nearest_neighbours_Å": {"Al–Al": 2.59, "Y–Al": 3.09}, "neighbours": {"Y1": "12 Al (8 at 3.17 and 4 at 3.29 Å) and 2 Y at 3.70 Å", "Y2": "7 Al (4 at 3.09, 2 at 3.11 and 1 at 3.28 Å) and 6 Y (4 at 3.63 and 2 at 3.70 Å)", "Al1": "3 Al (1 at 2.59 and 2 at 2.64 Å) and 6 Y (2 at 3.11 and 4 at 3.17 Å)", "Al2": "2 Al at 2.64 Å (115° apart) and 7 Y (4 at 3.09, 1 at 3.28 and 2 at 3.29 Å)"}, "lowest_mixture_of_other_formulas": [{"formula": "YAl", "space_group": "Pbcm", "share_of_atoms": 0.571, "formation_energy_eV_per_atom": -0.479, "structure_is_by_analogy": true}, {"formula": "YAl2", "space_group": "Fd-3m", "share_of_atoms": 0.429, "formation_energy_eV_per_atom": -0.581, "structure_is_from": "the Materials Project"}], "energy_above_that_mixture_meV_per_atom": 26}, "notes_on_the_results": {"notes": ["The relaxed crystal is itself among the listed phases, one from Alexandria.", "The magnetic order is undecided, since the lowest states are too close to rank with confidence."]}, "run_times": {"relaxation_and_ground_state": ["The learned potential PET-MAD, first guess at the structure, which DFT may not use (7 atoms): 12 s on 4 vCPUs (AMD EPYC).", "r²SCAN single point, 7 runs: from 7 s (7 atoms, 200 k-points, light settings) to 24 s (14 atoms, 96 k-points, spin-polarised, light settings) on 4 vCPUs (AMD EPYC), summing to 1.8 min.", "r²SCAN single point, 8 runs (spin-polarised): from 11 s (14 atoms, 100 k-points, light settings) to 21 s (14 atoms, 280 k-points) on 16 vCPUs (AMD EPYC), summing to 1.8 min.", "r²SCAN relaxation, 3 runs (spin-polarised): from 13 s (7 atoms, 240 k-points, 6 steps) to 28 s (14 atoms, 280 k-points, 5 steps) on 16 vCPUs (AMD EPYC), summing to 59 s.", "r²SCAN single point with band energies (7 atoms, 560 k-points, bands at 229 k-points, spin-polarised): 15 s on 16 vCPUs (AMD EPYC).", "Together these used 57 vCPU-minutes."]}}